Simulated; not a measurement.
{"formula": "LaFeAsO", "space_group": "P4/nmm", "property": "surface energy and band edges", "of": {"face": "(1 1 3)", "terminations": ["Fe2As1.5 (out of Fe2As2), with La at 0.84 Å beneath it as cut", "0.5 As (out of Fe2As2), with La at 0.78 Å beneath it as cut"]}, "method": {"name": "r²SCAN on a slab, with HSE06 for the band edges that are marked so", "program": "The DFT code, and the DFT code, with its own PAW data, for the crystal's HSE06 gap without symmetry, and for the change in its valence band's top from a run with symmetry", "known_error": "Magnets with a gap are untested, and on ten faces of other crystals ionisation energies were on average 0.8 eV too low in r²SCAN and 0.4 eV off in HSE06, and up to 1.7 and 1.1 too low."}, "notes": ["The slab was started in the crystal's magnetic order, and no other was tried at the face.", "The band edges are the crystal's own, and leave out the face's states in the gap, which either side may hold.", "The moments are sizes, for each element's outermost atoms, however deep those lie. Each is within a sphere whose radius is about 0.4 of its atom's shortest bond, so a change in that bond at the face changes the value by that alone.", "The cut shares one plane's atoms unevenly between the two sides, and a face that ends in a whole plane can have very different values.", "The cut breaks 9.8 La–As (3.38 to 3.44 Å), 5.6 Fe–As (2.45 Å) and 5.6 La–O (2.37 Å) bonds per nm², besides 2.8 Fe–Fe (2.84 Å) contacts, for the two new faces together.", "The slab's two sides differ, so its energy and stress are their means, and any pair of numbers is in the order of the terminations.", "The slab's atoms weren't shaken in DFT, so any distortion that orders the orbitals at the face may have been missed. In our tests with a U on six faces whose ions have a choice of orbitals, shaking lowered two surface energies, by 12 and 23%.", "The slab is bare and stoichiometric. A learned potential (PET-OMat) chose its cut and starting positions, from which r²SCAN relaxed it, with its middle held. A reconstruction may have been missed.", "The remaining notes are on the crystal's structure and ground state.", "In square sheets of Fe in tetrahedra, r²SCAN gives moments that are too large, and often a gap. Real crystals with such sheets are mostly metals, with smaller moments or, as in FeSe and LiFeAs, no magnetic order.", "r²SCAN can choose the wrong magnetic order, or give one to a crystal that really has none."], "caution": "Some of these results are doubtful; see the notes after them.", "structure": {"origin_choice": 2, "cell": {"a": 4.06, "c": 8.882}, "sites": [["La", "2c", 0.25, 0.25, 0.3616], ["Fe", "2a", 0.75, 0.25, 0], ["As", "2c", 0.25, 0.25, 0.8454], ["O", "2b", 0.75, 0.25, 0.5]], "relaxed_in": "r²SCAN", "starting_structure": "a measured one from the Crystallography Open Database", "slab": {"atoms": 160, "thickness_A": 20.5, "surface_cell": {"a": 11.61, "b": 12.64, "gamma": 103.3}}}, "values": {"mean_surface_energy_J_per_m2": 1.12, "ionisation_energy_eV": [3.73, 3.16], "electron_affinity_eV": [3.33, 2.76], "ionisation_energy_hse06_eV": [4.29, 3.69], "electron_affinity_hse06_eV": [2.97, 2.37], "empty_surface_states_below_conduction_bottom_eV": 0.16, "mean_tensile_surface_stress_averaged_over_directions_N_per_m": 0.3, "outer_atoms_move_out_from_slab_middle_A": [{"As": {"least": -0.07, "greatest": 0.06}, "Fe": {"least": -0.39, "greatest": -0.08}}, {"As": -0.1}], "moment_within_spheres_of_topmost_atoms_μB": [{"Fe": 2.94}, {"Fe": {"least": 2.74, "greatest": 3.07}}], "their_moment_within_spheres_in_the_crystal_μB": [{"Fe": 2.91}, {"Fe": 2.91}]}, "ground_state": {"method": "r²SCAN", "program": "dft", "energy_above_hull_meV_per_atom": 0, "magnetic_order": "antiferromagnetic"}, "notes_on_the_results": {"notes": ["The band edges in HSE06 rest on its gap for the crystal, of 1.31 eV. For the crystal, HSE06 was run without symmetry, from five starts, in each of which it was first converged with the atoms moved at random by about 0.03 Å in each coordinate. Three of them reached the state that is given. That state lies 0.56 meV per atom below the one that HSE06 reaches from the usual start, with symmetry, on the same structure. Another start ended 0.46 meV per atom above the given state, with a gap on the k-mesh that is 0.09 eV narrower. Further starts, or a larger cell, might reach a lower state. The structure wasn't relaxed in HSE06's state, and any distortion would change the gap. If that state has less symmetry than the structure, an edge may lie at only some of the k-points that the structure makes equivalent.", "In HSE06 the crystal and the slab may have their open shells in different states, so its band edges are less sure.", "Another cut of this face, which the learned potential puts about as low or lower, wasn't calculated to the end or failed a check.", "The remaining notes are on the crystal's structure and ground state.", "In its magnetic order, a distortion strains the crystal by up to 1.1%, which is averaged out in the structure that is given."]}, "run_times": {"this_property": ["The learned potential PET-OMat, first guess at the structure, which DFT may not use (16 atoms): 10 s on 4 vCPUs (AMD EPYC).", "The learned potential PET-OMat, screening and relaxations of candidate slabs, 3 runs (at most 96 atoms): from 93 s (1 face) to 4.4 min (13 faces) on 16 vCPUs (AMD EPYC), summing to 7.9 min.", "r²SCAN relaxation in a fixed cell, 4 runs (spin-polarised, cell with vacuum): from 2.6 min (96 atoms, 6 k-points, 6 steps) to 6.6 min (96 atoms, 4 k-points, 9 steps) on 16 vCPUs, summing to 19 min.", "r²SCAN relaxation in a fixed cell, 2 runs (160 atoms, 4 k-points, spin-polarised, cell with vacuum): 10 min (6 steps) and 12 min (7 steps) on 32 vCPUs (Intel Xeon).", "r²SCAN single point, 11 runs (spin-polarised): from 23 s (32 atoms, 81 k-points) to 12 min (96 atoms, 10 k-points, cell with vacuum) on 16 vCPUs, summing to 33 min.", "r²SCAN single point, 4 runs (160 atoms, spin-polarised, cell with vacuum): from 19 min (9 k-points) to 22 min (10 k-points) on 32 vCPUs, summing to 83 min.", "r²SCAN single point with band energies (96 atoms, 12 k-points, bands at 17 k-points, spin-polarised, cell with vacuum): 5.0 min on 16 vCPUs (AMD EPYC).", "r²SCAN single point with band energies, 2 runs (16 atoms, bands at 1 k-point, spin-polarised): 17 s (32 k-points) and 22 s (64 k-points) on 4 vCPUs (Intel Xeon).", "r²SCAN single point with band energies, 2 runs (160 atoms, spin-polarised, cell with vacuum): 24 min (10 k-points, bands at 13 k-points) and 24 min (9 k-points, bands at 14 k-points) on 32 vCPUs (Intel Xeon).", "HSE06 single point with band energies (16 atoms, 32 k-points, bands at 3 k-points, spin-polarised): 65 s on 16 vCPUs (Intel Xeon).", "HSE06 single point (64 atoms, 4 k-points, spin-polarised, cell with vacuum): 7.8 min on 16 vCPUs (AMD EPYC).", "HSE06 single point, 2 runs (96 atoms, spin-polarised, cell with vacuum): 19 min (4 k-points) and 25 min (3 k-points) on 32 vCPUs (Intel Xeon).", "HSE06 single point with band energies (16 atoms, 32 k-points, spin-polarised, from the usual start, bands at 3 k-points): 95 s on 16 vCPUs (Intel Xeon).", "HSE06 search for a lower state (16 atoms, 32 k-points, spin-polarised, without symmetry, with all 5 starts and their SCFs on moved atoms, bands at 7 k-points): 51 min on 16 vCPUs (Intel Xeon).", "Together these used 140 vCPU-hours.", "These runs were for 3 cuts of its faces together."]}}